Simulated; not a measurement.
{"formula": "BaSc2O(BO3)2", "space_group": "R32", "property": "elastic stiffness", "method": {"name": "r²SCAN, from the stresses under strains of about 1% with the atoms relaxed, at 0 K", "program": "dft", "known_error": "In our tests of r²SCAN on semiconductors and insulators without moments, the bulk modulus was typically 6% from the measured one (167 crystals), and the shear modulus 4%, mostly too high (57)."}, "notes": ["The constants are the independent ones, in Voigt's notation, with x along a and y in the plane of a and b.", "The first three moduli are a polycrystal's, as Hill's means of Reuss's and Voigt's bounds, and they give the sound speeds and the Debye temperature. The hydrostatic bulk modulus is a single crystal's, in the limit of zero pressure. The minimum conductivity is Cahill's estimate of what vibrations alone would carry in the same solid fully disordered, at high temperature, and isn't the crystal's.", "An elastically stable crystal can still have unstable vibrations.", "The remaining notes are on the crystal's structure and ground state.", "The gap in r²SCAN is typically 20 to 30% too narrow, by our tests."], "caution": "Some of these results are doubtful; see the notes after them.", "values": {"bulk_modulus_GPa": 72.8, "shear_modulus_GPa": 16.1, "young_modulus_GPa": 44.9, "poisson_ratio": 0.4, "elastically_stable": true, "elastic_constants_GPa": {"C11": 118, "C12": 54.0, "C13": 55.0, "C33": 94.6, "C44": 6.6, "C14": 2.1}, "density_g_per_cm3": 2.82, "hydrostatic_bulk_modulus_GPa": 72.4, "bulk_modulus_bounds_GPa": [72.4, 73.2], "shear_modulus_bounds_GPa": [12.0, 20.1], "universal_anisotropy_index": 3.4, "bulk_over_shear_modulus": 4.53, "young_moduli_along_x_y_z_GPa": [79.3, 79.3, 59.4], "linear_compressibilities_along_x_y_z_per_TPa": [3.87, 3.87, 6.07], "longitudinal_sound_speed_km_per_s": 5.78, "transverse_sound_speed_km_per_s": 2.39, "mean_sound_speed_km_per_s": 2.7, "debye_temperature_K": 308, "minimum_lattice_thermal_conductivity_W_per_m_K": 0.86}, "structure": {"cell": {"a": 5.264, "c": 26.595}, "sites": [["Ba", "3a", 0, 0, 0], ["Sc", "6c", 0, 0, 0.4289], ["B", "6c", 0, 0, 0.27], ["O", "3b", 0, 0, 0.5], ["O", "18f", 0.0475, 0.441, 0.9379]], "relaxed_in": "r²SCAN", "starting_structure": "a calculated one from the Open Quantum Materials Database"}, "ground_state": {"method": "r²SCAN", "program": "dft", "energy_above_hull_meV_per_atom": 137, "magnetic_order": "none"}, "notes_on_the_results": {"notes": ["The crystal is so anisotropic that its polycrystal's shear modulus, and what follows from that, is only a rough guide."]}, "run_times": {"this_property": ["r²SCAN relaxation in a fixed cell for the elastic constants, 4 runs (12 atoms, 108 k-points): from 22 s (5 steps) to 38 s (9 steps) on 16 vCPUs (Intel Xeon), summing to 1.9 min.", "r²SCAN relaxation in a fixed cell for the elastic constants (12 atoms, 108 k-points, 2 steps): 11 s on 4 vCPUs (AMD EPYC).", "Together these used 31 vCPU-minutes."]}}